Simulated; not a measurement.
{"step": "SiF* → F* + Si*", "face": "CsCl-type RuSi(110)", "about": "Part of a network of reactions for the thermal atomic layer deposition of RuSi on itself. The slab was cut from the crystal at rev-vdW-DF2's lattice (a = 2.931 Å), and is 6.3 Å thick, with its lowest 50% of atoms held and Ru and Si outermost. In rev-vdW-DF2 it had the lowest surface energy of 8 endings of 5 low-index faces that aren't polar, each in its smallest cell, at chemical potentials midway between those of the film's equilibria with its two neighbouring solids. In rev-vdW-DF2's tests of this slab with Cl, CO and an adatom, a finer k-mesh than the energies' moved an energy of adsorption by up to 0.03 eV (1.5%), a wider cell (where the site was the same) by 0.02 eV (1.1%), and more held layers by 0.04 eV (2.2%), where the percentages are of those energies' mean size. The film is taken to be this form of the crystal, though it may grow in another, or be amorphous.", "method": "Plane-wave PAW DFT in our DFT code. rev-vdW-DF2 made the structures and vibrations, from starts that learned potentials proposed, and r²SCAN+rVV10, optB88-vdW and RPBE are single points on those structures. optB88-vdW is close kin to rev-vdW-DF2, so their agreement shows little, and RPBE has no dispersion, so it binds large fragments too weakly. A star marks what is adsorbed. Each fragment is alone in its cell on a clean face, where a film that grows is crowded and rough. Energies are electronic, with no zero-point energy unless they say so. The slab is Ru32Si32, with its lowest 32 atoms held, in a cell of 0.97 nm² by 22.5 Å, with a dipole correction. Its k-mesh is 2×2 shifted for structures and 3×3 for energies, which are extrapolated from a Gaussian smearing of 0.2 eV. Each energy had a search for lower electronic states. rev-vdW-DF2's also tested for a magnet, and the other methods have spin only where it found one. Wavenumbers are with the slab held still, so by the reduced mass the stretch of a bond to one of its atoms is too low, by up to about half where that atom is much the lighter. Reactants and products are each at their lowest found, and apart, from runs that aren't among those timed here. Atoms count as bonded within 1.22 times the sum of their covalent radii plus 0.1 Å, and hollows of different stacking aren't told apart.", "search": "The learned potential PET-MAD began 18 scans and 40 guesses with the bonds half made, and refined the lowest, which it also tried at 24 other places. Another learned potential climbed from 32 copies of the lowest tops. DFT tried 1 of the lowest paths, and a lower one may exist. Moves between sites and conformers are taken to be faster than the step. One calculator jumped between all these structures, which is the likely cause of any warning on its trajectory's energy.", "known_errors": ["Against 15 barriers of small molecules on Ru, Rh, Ir and NiAl, derived from measurements (three are those of functionals that match molecular beams, one of them RPBE), the mean absolute error was 0.41 eV (46% of the mean size) in rev-vdW-DF2, 0.50 (55%) in r²SCAN+rVV10, 0.35 (39%) in optB88-vdW and 0.16 (18%) in RPBE. On average rev-vdW-DF2 put the 7 from the gas 0.56 eV (77%) too low, the 5 splittings on the surface 0.29 eV (31%) too low and the 3 recombinations 0.28 eV (22%) too high. In rev-vdW-DF2, 29 differences between them of over 0.2 eV (0.87 on average) were 58% off, and 86% had the right sign. So rev-vdW-DF2 missed our pass mark (0.2 eV and 25%, with differences under 50% off and 85% right in sign). RPBE met it. Trends between faces are barely tested. No measured case had a halogen, a precursor or a large ligand, or was on Mo or a silicide.", "A random 162 steps were searched again on PET-MAD alone, about three times as hard and from another seed. In rev-vdW-DF2 its top was over 0.1 eV lower (about 14% of a typical barrier) in 24, and that much higher in 11. Only 10 of the lower ones were converged saddles that lead to the products, and those were at most 0.5 eV lower.", "As a test of the program alone, VASP made r²SCAN+rVV10 single points on the same structures for 1099 steps of smaller fragments without spin. Its barriers differed from our DFT code's by a mean 0.004 eV (0.6% of their mean size), and by at most 0.03."], "outcome": "The top is a saddle that was converged on DFT's forces, with a negative curvature along its mode. DFT relaxations from its two sides gave the structures before and after it. Those could stop at 0.05 eV/Å, so either may be a shelf and no true minimum.", "top_above_the_reactants_eV": {"rev-vdW-DF2": 1.04, "r²SCAN+rVV10": 1.29, "optB88-vdW": 0.93, "RPBE": 1.15, "range": "0.36 eV, 33% of their mean size (0.36 eV without RPBE)"}, "reaction_energy_eV": {"rev-vdW-DF2": 0.93, "r²SCAN+rVV10": 1.11, "optB88-vdW": 0.78, "RPBE": 0.97, "range": "0.33 eV, 35% of their mean size (0.33 eV without RPBE)", "signs": "agree"}, "rates": {"about": "By transition-state theory, at kT/h over the highest in free energy of the top and the two sides, with no tunnelling, diffusion or count of equivalent paths. Where two fragments meet, a constant is per site, and is to be multiplied by both coverages. The adsorbate's atoms vibrate harmonically on a rigid slab, with imaginary modes and those under 50 cm⁻¹ raised to that, which understates the entropy of what is loosely bound.", "°C": [200, 300, 400], "forward": {"rev-vdW-DF2_zero_point_change_to_the_top_eV": -0.03, "rev-vdW-DF2_prefactor_over_the_top_at_300_°C_per_s": "1.8e+12", "log10_rate_constant_per_s": {"rev-vdW-DF2": [1.5, 3.4, 4.7], "r²SCAN+rVV10": [-1.2, 1.1, 2.8], "optB88-vdW": [2.6, 4.3, 5.5], "RPBE": [0.3, 2.4, 3.9], "range": [3.8, 3.2, 2.7], "range_without_RPBE": [3.8, 3.2, 2.7]}}, "backward": {"rev-vdW-DF2_zero_point_change_to_the_top_eV": -0.01, "rev-vdW-DF2_prefactor_over_the_top_at_300_°C_per_s": "1.8e+12", "log10_rate_constant_per_s": {"rev-vdW-DF2": [11.2, 11.4, 11.6], "r²SCAN+rVV10": [10.4, 10.8, 11.0], "optB88-vdW": [10.7, 11.0, 11.2], "RPBE": [10.5, 10.8, 11.0], "range": [0.8, 0.6, 0.6], "range_without_RPBE": [0.8, 0.6, 0.6]}}}, "in_rev-vdW-DF2": {"apart": {"SiF*": "Si to 2 Ru and 2 Si", "F*": "F to 1 Si", "Si*": "Si to 2 Ru and 2 Si"}, "along_the_path": {"before": {"eV_against_the_top_on_the_structures_mesh": -1.09, "parting_F1–Si2_Å": 1.6, "bonded": "Si to 2 Ru and 2 Si"}, "top": {"eV_against_the_top_on_the_structures_mesh": 0.0, "parting_F1–Si2_Å": 2.13, "bonded": "F to 1 Si; Si to 2 Ru and 2 Si"}, "after": {"eV_against_the_top_on_the_structures_mesh": -0.04, "parting_F1–Si2_Å": 2.72, "bonded": "F to 1 Si; Si to 2 Ru and 2 Si"}}, "at_the_top": {"bonds_to_the_slab_Å": {"F1–Si(s)": [1.76], "Si2–Ru(s)": [2.37, 2.37], "Si2–Si(s)": [2.67, 2.83]}, "own_bonds_Å": {"F1–Si2": 2.13}, "bader_charge_e": -0.19, "bader_charges_e": {"F1": -0.88, "Si2": 0.7}, "work_function_eV": {"clean": 5.14, "with_it": 5.17}, "d_band_centre_of_the_bonded_atoms_when_clean_eV": -1.33, "largest_move_of_a_slab_atom_Å": 0.44, "wavenumbers_cm-1": "25i 146 152 218 289 434", "structure_Å": "F1 0.00 0.00 2.17; Si2 -1.72 1.21 1.81; Si(s) 0.15 -0.10 0.42; Si(s) -3.42 2.42 -0.10; Ru(s) -2.48 -0.04 -0.05; Ru(s) -0.79 2.36 -0.05"}}, "run_times": ["a search for a fragment's poses with the learned potential PET-MAD (66 atoms): 77 s on 16 vCPUs (AMD EPYC).", "a search for a step's saddles with the learned potential PET-MAD (66 atoms): 426 s on 16 vCPUs (Intel Xeon).", "rev-vdW-DF2 search for a saddle and its ends in our DFT code, with the learned potential PET-MAD choosing the steps (66 atoms): 379 s on 16 vCPUs (Intel Xeon).", "rev-vdW-DF2 relaxation of a slab in our DFT code (64 atoms): 22 s on 16 vCPUs (AMD EPYC).", "rev-vdW-DF2 single point on a slab in our DFT code, with a search for lower electronic states, 3 runs (64 to 66 atoms): 13 to 293 s each on 16 vCPUs (AMD EPYC).", "r²SCAN+rVV10 single point on a slab in our DFT code, with a search for lower electronic states, 2 runs (64 to 66 atoms): 57 to 87 s each on 16 vCPUs (AMD EPYC).", "optB88-vdW single point on a slab in our DFT code, with a search for lower electronic states, 2 runs (64 to 66 atoms): 25 to 34 s each on 16 vCPUs (AMD EPYC).", "RPBE single point on a slab in our DFT code, with a search for lower electronic states, 2 runs (64 to 66 atoms): 15 to 72 s each on 16 vCPUs (AMD EPYC, Intel Xeon).", "searches for saddles and their ends with a learned potential, and not DFT (66 atoms): 17 s on one shared H100.", "rev-vdW-DF2 force constants of an adsorbate by finite differences in our DFT code (66 atoms): 108 s on 16 vCPUs (AMD EPYC)."]}